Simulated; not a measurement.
{"series": "Cu_ad in monolayer MoS₂", "what_changes": "the biaxial strain", "about": "These values are gathered from the members' own records, and the series may have further members that aren't given here. A pair of members is compared in the methods that have both. The methods disagree on it if two put it in opposite orders, each by more than any stated margin, and it's otherwise too close to tell if one is within that margin. Signs are counted likewise. A percentage is null where the mean size is within the margin. Agreement between methods doesn't show that they're right.", "quantities": [{"quantity": "the neutral defect's formation energy, with every element from its own phase, in eV", "methods_and_checks": ["Plane-wave DFT, of single defects or pairs in free-standing monolayers, in cells of 72 to 252 sites at Γ, with no spin–orbit coupling. Each charge's lowest shape and spin was searched for, and charged cells are corrected to a lone defect. HSE06, r²SCAN+rVV10 and rev-vdW-DF2 are relaxed on their own lattices. The screened hybrid, whose exact exchange follows the sheet's screening, is a single point on HSE06's structure. X_Y is X on a site of Y, v a vacancy, ad an adatom and i an interstitial. The levels missed their lab check, by about 15% of the gap against 12 that were measured on substrates, and ordered those no better than chance. HSE06's type of doping was right in 24 of 26 cases. No formation energy was checked against a measurement."], "members": [{"member": "-2%", "HSE06": 2.22, "r²SCAN+rVV10": 2.42, "rev-vdW-DF2": 2.24}, {"member": "0%", "HSE06": 2.12, "r²SCAN+rVV10": 2.34, "rev-vdW-DF2": 2.19}, {"member": "+2%", "note": "The defect overlaps its images, so this value depends on the cell's size. In r²SCAN+rVV10 it moves by +0.14 eV from Γ to the zone's boundary.", "HSE06": 1.85, "r²SCAN+rVV10": 2.1, "rev-vdW-DF2": 2.07}, {"member": "+4%", "note": "A carrier spreads over the cell, so this value depends on the cell's size. In r²SCAN+rVV10 it moves by +0.21 eV from Γ to the zone's boundary.", "HSE06": 1.48, "r²SCAN+rVV10": 1.77, "rev-vdW-DF2": 1.78}], "agreement": {"margin": 0.1, "all methods": {"on_each_member's_sign": {"agree": 4, "disagree": 0}, "on_each_pair's_order": {"agree": 5, "disagree": 0, "too_close_to_tell": 1}}, "r²SCAN+rVV10 against HSE06": {"on_each_member's_sign": {"agree": 4, "disagree": 0}, "on_each_pair's_order": {"agree": 5, "disagree": 0, "too_close_to_tell": 1}, "mean_difference": 0.24, "mean_absolute_difference_as_percent_of_the_mean_size": 12.5, "mean_absolute_difference_in_changes_between_members_as_percent_of_their_mean_size": 12.0}, "rev-vdW-DF2 against HSE06": {"on_each_member's_sign": {"agree": 4, "disagree": 0}, "on_each_pair's_order": {"agree": 5, "disagree": 0, "too_close_to_tell": 1}, "mean_difference": 0.152, "mean_absolute_difference_as_percent_of_the_mean_size": 8.0, "mean_absolute_difference_in_changes_between_members_as_percent_of_their_mean_size": 39.8}}}, {"quantity": "the (+1/0) level, in eV above the middle of each method's own gap", "methods_and_checks": ["Plane-wave DFT, of single defects or pairs in free-standing monolayers, in cells of 72 to 252 sites at Γ, with no spin–orbit coupling. Each charge's lowest shape and spin was searched for, and charged cells are corrected to a lone defect. HSE06, r²SCAN+rVV10 and rev-vdW-DF2 are relaxed on their own lattices. The screened hybrid, whose exact exchange follows the sheet's screening, is a single point on HSE06's structure. X_Y is X on a site of Y, v a vacancy, ad an adatom and i an interstitial. The levels missed their lab check, by about 15% of the gap against 12 that were measured on substrates, and ordered those no better than chance. HSE06's type of doping was right in 24 of 26 cases. No formation energy was checked against a measurement."], "members": [{"member": "-2%", "note": "HSE06's gap is 2.50 eV.", "HSE06": 0.28, "screened hybrid": 0.21, "r²SCAN+rVV10": 0.17, "rev-vdW-DF2": 0.05}, {"member": "0%", "note": "HSE06's gap is 2.22 eV.", "HSE06": 0.46, "screened hybrid": 0.4, "r²SCAN+rVV10": 0.33, "rev-vdW-DF2": 0.19}, {"member": "+2%", "note": "HSE06's gap is 1.75 eV. The defect overlaps its images, so this value depends on the cell's size. In r²SCAN+rVV10 it moves by +0.14 eV from Γ to the zone's boundary.", "HSE06": 0.38, "screened hybrid": 0.36, "r²SCAN+rVV10": 0.23, "rev-vdW-DF2": 0.23}, {"member": "+4%", "note": "HSE06's gap is 1.29 eV. A carrier spreads over the cell, so this is a shallow, band-like level whose depth is mostly set by the cell's size, above all in the screened hybrid. In r²SCAN+rVV10 it moves by +0.21 eV from Γ to the zone's boundary.", "HSE06": 0.17, "screened hybrid": 0.18, "r²SCAN+rVV10": 0.04, "rev-vdW-DF2": 0.08}], "agreement": {"margin": 0.1, "all methods": {"on_each_member's_sign": {"agree": 2, "disagree": 0, "too_close_to_tell": 2}, "on_each_pair's_order": {"agree": 3, "disagree": 0, "too_close_to_tell": 3}}, "screened hybrid against HSE06": {"on_each_member's_sign": {"agree": 4, "disagree": 0}, "on_each_pair's_order": {"agree": 3, "disagree": 0, "too_close_to_tell": 3}, "mean_difference": -0.035, "mean_absolute_difference_as_percent_of_the_mean_size": 12.4, "mean_absolute_difference_in_changes_between_members_as_percent_of_their_mean_size": 28.9}, "r²SCAN+rVV10 against HSE06": {"on_each_member's_sign": {"agree": 3, "disagree": 0, "too_close_to_tell": 1}, "on_each_pair's_order": {"agree": 4, "disagree": 0, "too_close_to_tell": 2}, "mean_difference": -0.13, "mean_absolute_difference_as_percent_of_the_mean_size": 40.3, "mean_absolute_difference_in_changes_between_members_as_percent_of_their_mean_size": 12.4}, "rev-vdW-DF2 against HSE06": {"on_each_member's_sign": {"agree": 2, "disagree": 0, "too_close_to_tell": 2}, "on_each_pair's_order": {"agree": 3, "disagree": 0, "too_close_to_tell": 3}, "mean_difference": -0.185, "mean_absolute_difference_as_percent_of_the_mean_size": 57.4, "mean_absolute_difference_in_changes_between_members_as_percent_of_their_mean_size": 63.9}}}, {"quantity": "the (0/-1) level, in eV above the middle of each method's own gap", "methods_and_checks": ["Plane-wave DFT, of single defects or pairs in free-standing monolayers, in cells of 72 to 252 sites at Γ, with no spin–orbit coupling. Each charge's lowest shape and spin was searched for, and charged cells are corrected to a lone defect. HSE06, r²SCAN+rVV10 and rev-vdW-DF2 are relaxed on their own lattices. The screened hybrid, whose exact exchange follows the sheet's screening, is a single point on HSE06's structure. X_Y is X on a site of Y, v a vacancy, ad an adatom and i an interstitial. The levels missed their lab check, by about 15% of the gap against 12 that were measured on substrates, and ordered those no better than chance. HSE06's type of doping was right in 24 of 26 cases. No formation energy was checked against a measurement."], "members": [{"member": "-2%", "note": "HSE06's gap is 2.50 eV. At the charge -1, r²SCAN+rVV10 has another shape or spin than HSE06, and rev-vdW-DF2 starts from that.", "HSE06": 1.27, "screened hybrid": 1.27, "r²SCAN+rVV10": 1.17, "rev-vdW-DF2": 1.01}, {"member": "0%", "note": "HSE06's gap is 2.22 eV. The defect overlaps its images, so this value depends on the cell's size. In r²SCAN+rVV10 it moves by +0.17 eV from Γ to the zone's boundary. At the charge -1 the carrier is lower when spread over the cell in HSE06 and r²SCAN+rVV10, where a higher state that holds it is counted.", "HSE06": 1.52, "screened hybrid": 1.49, "r²SCAN+rVV10": 1.31, "rev-vdW-DF2": 1.16}, {"member": "+2%", "note": "No such level was found in or near the gap."}, {"member": "+4%", "note": "No such level was found in or near the gap."}], "agreement": {"margin": 0.1, "all methods": {"on_each_member's_sign": {"agree": 2, "disagree": 0}, "on_each_pair's_order": {"agree": 1, "disagree": 0}}, "screened hybrid against HSE06": {"on_each_member's_sign": {"agree": 2, "disagree": 0}, "on_each_pair's_order": {"agree": 1, "disagree": 0}, "mean_difference": -0.015, "mean_absolute_difference_as_percent_of_the_mean_size": 1.1, "mean_absolute_difference_in_changes_between_members_as_percent_of_their_mean_size": 12.0}, "r²SCAN+rVV10 against HSE06": {"on_each_member's_sign": {"agree": 2, "disagree": 0}, "on_each_pair's_order": {"agree": 1, "disagree": 0}, "mean_difference": -0.155, "mean_absolute_difference_as_percent_of_the_mean_size": 11.1, "mean_absolute_difference_in_changes_between_members_as_percent_of_their_mean_size": 44.0}, "rev-vdW-DF2 against HSE06": {"on_each_member's_sign": {"agree": 2, "disagree": 0}, "on_each_pair's_order": {"agree": 1, "disagree": 0}, "mean_difference": -0.31, "mean_absolute_difference_as_percent_of_the_mean_size": 22.2, "mean_absolute_difference_in_changes_between_members_as_percent_of_their_mean_size": 40.0}}}]}